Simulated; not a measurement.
{"formula": "Nb2Mn3Co", "space_group": "R-3m", "property": "magnetic ground state among collinear orders", "method": {"name": "r²SCAN", "program": "dft", "known_error": "On metals of V to Ni other than oxides and halides in our tests, it told rightly whether a magnet has a net moment or is an antiferromagnet in 82 of 96, made strong magnets' net moments 14% too large on average, and gave moments to 13 of 22 that have no magnetic order. Its competing phases and elements may have used any of our builds. Put on one zero, their energies agreed within 0.13 meV per atom in nine of ten, but about one magnetic run in fifty ended in another state."}, "notes": ["The moments are spins alone, and a site's is that within a sphere whose radius is about 0.4 of its atom's shortest bond.", "r²SCAN puts the magnetic metals Cr, Fe and Co too low in energy beside many of their compounds, so one that has been made can seem unstable, most of all where that element is among its competing phases.", "Plain r²SCAN's moments in the antiferromagnetic metals that we tested were about right where the measured ones are large, but 1 to 2 μB too high where those are about 2 μB or less. Plain r²SCAN also gives moments, small or large, to many metals that have no magnetic order."], "caution": "Some of these results are doubtful; see the notes after them.", "structure": {"cell": {"a": 4.951, "c": 11.859}, "sites": [["Nb", "6c", 0, 0, 0.3757], ["Mn", "9d", 0.5, 0, 0.5], ["Co", "3a", 0, 0, 0]], "relaxed_in": "r²SCAN", "starting_structure": "a calculated one from the Alexandria database"}, "values": {"magnetic_order": "antiferromagnetic", "kind_of_order_is_decided_in_this_method": true, "net_moment_μB_per_formula_unit": 0.0, "site_moments_μB": {"Nb": [0.25, -0.25, 0.1, -0.1], "Mn": [2.74, -2.74], "Co": [1.37, -1.37]}, "list_of_orders": [{"order": "parallel spins on Mn and Co with Nb opposed", "energy_meV_per_magnetic_atom": 0}, {"order": "the ground state's order (spins opposed in 1/6 of the Co–Mn pairs at 2.42 Å, 1/3 of the Mn–Mn pairs at 2.49 Å and 1/3 at 4.15 Å)", "energy_meV_per_magnetic_atom": 6.9}, {"order": "spins opposed in 1/3 of the Co–Mn pairs at 2.42 Å, 2/3 of the Mn–Mn pairs at 2.49 Å and 2/3 at 4.15 Å (0.6 μB on Co)", "energy_meV_per_magnetic_atom": 17.9}]}, "ground_state": {"method": "r²SCAN", "program": "dft", "energy_above_hull_meV_per_atom": 70}, "notes_on_the_results": {"notes": ["By their coarse meshes of k-points, the list's energies can be several meV off.", "Another structure of this formula, one from Alexandria in space group P6_3/mmc, lies 30 meV per atom below the crystal.", "Spins are opposed in 1/6 of the Co–Mn pairs at 2.44 Å and in 1/3 of the Mn–Mn pairs at 2.48 Å. The spins form (101) layers 2.0 Å apart, two up and two down.", "This is the lowest state found from 17 collinear starts. The list's distances and energies, per Mn or Co atom, are from rougher runs with fewer k-points, on the structure relaxed from parallel spins. With the two compared states relaxed and with the full k-points, this state lies 9.2 meV per Mn or Co atom below the state whose large Mn and Co spins are parallel. The list leaves out further states, from +33 up.", "In its magnetic order, a distortion strains the crystal by up to 1.4% and shifts atoms by up to 0.06 Å, which is averaged out in the structure that is given."]}}